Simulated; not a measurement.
{"formula": "La2Zn5Al3", "space_group": "Ibam", "property": "plasma frequency and Fermi velocity", "method": {"name": "r²SCAN", "program": "The DFT code and BoltzTraP2 26.3.1", "known_error": "In our tests on 28 metals, its plasma frequencies missed the measured ones by 13% in the median and were mostly too high, most of all in the magnets Fe and FeSn, at 1.7 and 2.6 times the measured."}, "notes": ["BoltzTraP2 interpolated the bands from 13200 irreducible k-points. The sums over the Fermi surface are at 300 K, without spin–orbit coupling. The plasma frequency is Drude's, unscreened. All electrons are taken to have one mean free path λ, which isn't calculated. Correlations that make electrons heavier are left out."], "values": {"plasma_frequency_eV": 4.49, "rms_fermi_velocity_1e5_m_per_s": 6.81, "resistivity_times_mean_free_path_1e-16_ohm_m2": 17.5, "lowest_plasma_frequency_eV": 4.38, "highest_plasma_frequency_eV": 4.55, "resistivity_times_mean_free_path_along_best_axis_1e-16_ohm_m2": 17.4, "resistivity_times_mean_free_path_along_worst_axis_1e-16_ohm_m2": 17.6}, "structure": {"cell": {"a": 10.59, "b": 12.24, "c": 6.114}, "sites": [["La", "8j", 0.2443, 0.1249, 0], ["Zn", "4a", 0, 0, 0.25], ["Zn", "8g", 0, 0.2605, 0.25], ["Zn", "8j", 0.1365, 0.3762, 0], ["Al", "4b", 0.5, 0, 0.25], ["Al", "8j", 0.126, 0.8705, 0]], "relaxed_in": "r²SCAN", "starting_structure": "a calculated one from the Alexandria database"}, "ground_state": {"method": "r²SCAN", "program": "dft", "energy_above_hull_meV_per_atom": 17, "magnetic_order": "none"}, "notes_on_the_results": {"notes": ["The plasma frequency is 4.55 eV along b, 4.54 along c and 4.38 along a, with a root mean square of 4.49. On their own k-mesh, these sums have 0.33 states per eV and atom at the Fermi level.", "The resistivity times λ is 17.4 × 10⁻¹⁶ Ω m² along c, 17.5 along b and 17.6 along a, with a harmonic mean of 17.5."]}, "run_times": {"this_property": ["r²SCAN single point with band energies, 22 runs (20 atoms, 144 k-points): from 15 s (bands at 51 k-points) to 2.8 min (bands at 1,619 k-points) on 16 vCPUs (AMD EPYC), summing to 36 min.", "BoltzTraP2, band interpolation and Boltzmann transport, 5 runs (20 atoms, 8 bands): from 5 s (51 irreducible k-points) to 17 s (1,718 irreducible k-points) on 4 vCPUs (AMD EPYC), summing to 42 s.", "BoltzTraP2, band interpolation and Boltzmann transport, 2 runs (20 atoms, 8 bands): 73 s (4,858 irreducible k-points) and 11 min (13,200 irreducible k-points) on 32 vCPUs (Intel Xeon).", "Together these used 16 vCPU-hours."]}}